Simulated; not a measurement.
{"fragment": "Ni(PF3)3", "formula": "NiP3F9", "face": "Ni₂Al₃(10-11)", "about": "Part of a network of reactions for the thermal atomic layer deposition of Ni2Al3 on itself. The slab was cut from the crystal at rev-vdW-DF2's lattice (a = 4.023, c = 4.895 Å), and is 8.5 Å thick, with its lowest 56% of atoms held and Al outermost. In rev-vdW-DF2 it had the lowest surface energy of 27 endings of 9 low-index faces that aren't polar, each in its smallest cell, at chemical potentials midway between those of the film's equilibria with its two neighbouring solids. In rev-vdW-DF2's tests of this slab with Cl, CO and an adatom, a finer k-mesh than the energies' moved an energy of adsorption by up to 0.01 eV (0.9%), a wider cell (where the site was the same) by 0.01 eV (0.9%), and more held layers by 0.04 eV (2.9%), where the percentages are of those energies' mean size.", "method": "Plane-wave PAW DFT. rev-vdW-DF2 made the structures and vibrations, from starts that learned potentials proposed, and r²SCAN+rVV10, optB88-vdW and RPBE are single points on those structures. optB88-vdW is close kin to rev-vdW-DF2, so their agreement shows little, and RPBE has no dispersion, so it binds large fragments too weakly. A star marks what is adsorbed. Each fragment is alone in its cell on a clean face, where a film that grows is crowded and rough. Energies are electronic, with no zero-point energy unless they say so. The slab is Al96Ni48, with its lowest 80 atoms held, in a cell of 1.93 nm² by 27.5 Å, with a dipole correction. Its k-mesh is 2×2 shifted for structures and 3×3 for energies, which are extrapolated from a Gaussian smearing of 0.2 eV. Each energy had a search for lower electronic states. rev-vdW-DF2's also tested for a magnet, and the other methods have spin only where it found one. Free molecules and solids were relaxed in rev-vdW-DF2 too, in cells and meshes of their own, and each method has one cutoff for them and the slab. Atoms count as bonded within 1.22 times the sum of their covalent radii plus 0.1 Å, and hollows of different stacking aren't told apart. Wavenumbers are with the slab held still, so by the reduced mass the stretch of a bond to one of its atoms is too low, by up to about half where that atom is much the lighter.", "search": "The learned potential PET-MAD relaxed 112 starts, which were made by docking it at random sites. It then tried 96 changes to the lowest. Another learned potential relaxed 144 more starts. DFT relaxed 4 of the proposed structures.", "known_errors": ["Against 9 binding energies of H, O and small molecules on Ru, Rh and Ir, derived from measurements, the mean absolute error was 0.33 eV (29% of the mean size) in rev-vdW-DF2, 0.49 (43%) in r²SCAN+rVV10, 0.33 (29%) in optB88-vdW and 0.29 (25%) in RPBE. In rev-vdW-DF2, all of them were too strong. RPBE's error is mostly that of NH₃ and two alkanes, which it binds too weakly or not at all. In rev-vdW-DF2, 7 differences between them of over 0.2 eV (0.61 on average) were 25% off, and 100% had the right sign. So rev-vdW-DF2 missed our pass mark (0.2 eV and 25%, with differences under 50% off and 85% right in sign). Trends between faces are barely tested. No measured case had a halogen, a precursor or a large ligand, or was on Mo or a compound.", "In all 26 whole reactions that were checked against tabulated enthalpies (of metal halides, carbonyls and RuO₄), all four methods put the way from the gaseous precursor to the film too far uphill, by a mean 1.6 to 1.9 eV a molecule (47% to 57% of the mean size). Their spread doesn't show this error, and how it's shared among the steps is unknown.", "A random 75 early fragments were searched again, about three times as hard and from another seed. In rev-vdW-DF2 that found a state over 0.1 eV lower (3% of a mean formation energy) in 6 of them, by at most 0.8 eV. The larger ones among them had had about 50 to 65 starts on PET-MAD, where later ones have 112."], "first_starts_that_became_something_else_on_PET-MAD": {"Ni(PF2)(PF3)2* + F*": 15, "Ni(PF2)(PF)(PF3)* + 3 F*": 13, "Ni(PF2)2(PF3)* + 2 F*": 13, "Ni(PF2)2(PF)* + 4 F*": 10, "others": 33}, "formation_energy_eV": {"reaction": "Ni(solid) + 9 HF(g) + 3 PH3(g) → Ni(PF3)3* + 9 H2(g)", "rev-vdW-DF2": -7.16, "r²SCAN+rVV10": -7.79, "optB88-vdW": -7.68, "RPBE": -4.74, "range": "3.05 eV, 45% of their mean size (0.63 eV without RPBE)", "signs": "agree"}, "in_rev-vdW-DF2": {"bonded": "Ni to 2 Al; F to 1 Al", "bonds_to_the_slab_Å": {"Ni1–Al(s)": [2.58, 2.62], "F8–Al(s)": [2.1]}, "own_bonds_Å": {"Ni1–P3": 2.07, "F2–P3": 1.59, "P3–F4": 1.58, "P3–F5": 1.59, "Ni1–P7": 2.04, "F6–P7": 1.58, "P7–F8": 1.71, "P7–F9": 1.58, "Ni1–P11": 2.08, "F10–P11": 1.6, "P11–F12": 1.59, "P11–F13": 1.59}, "bader_charge_e": -1.21, "bader_charges_e": {"Ni1": -0.6, "F2": -0.82, "P3": 2.26, "F4": -0.81, "F5": -0.79, "F6": -0.79, "P7": 2.16, "F8": -0.87, "F9": -0.8, "F10": -0.82, "P11": 2.29, "F12": -0.79, "F13": -0.81}, "work_function_eV": {"clean": 3.88, "with_it": 4.27}, "largest_move_of_a_slab_atom_Å": 0.5, "wavenumbers_cm-1": "18 30 32 42 45 50 61 64 68 77 85 104 156 177 191 202 208 217 273 308 316 327 335 340 343 354 366 460 485 492 516 762 778 780 787 795 809 813 839", "poses_and_their_eV_above_it_on_the_structures_mesh": [["Ni to 2 Al; F to 1 Al", 0.0], ["Ni to 4 Al", 0.07]], "structure_Å": "Ni1 0.00 0.00 2.50; F2 2.01 2.47 2.90; P3 1.63 0.97 3.32; F4 3.09 0.36 3.29; F5 1.60 1.26 4.88; F6 -0.90 -2.47 4.31; P7 -0.02 -1.95 3.11; F8 -0.66 -3.15 2.07; F9 1.29 -2.79 3.42; F10 -2.16 2.36 2.93; P11 -1.66 0.91 3.37; F12 -1.62 1.22 4.92; F13 -3.07 0.19 3.36; Al(s) 1.39 0.20 0.29; Al(s) -1.24 -0.29 0.26; Al(s) -0.41 -3.29 -0.01"}, "doubts": ["Some of these results are doubtful; see the notes after them."], "notes_on_the_results": {"doubts": ["In DFT 1 of its 4 starts didn't stay whole, and the lowest of those became Ni(PF3)2* + PF3*, so this minimum may be a high and short-lived one, whose energy is no guide to how strongly the face binds it."]}, "run_times": ["a search for a fragment's poses with the learned potential PET-MAD (157 atoms): 1,668 s on 16 vCPUs (Intel Xeon).", "relaxations with a learned potential, and not DFT (157 atoms): 35 s on one shared H100.", "rev-vdW-DF2 relaxation of a slab, 5 runs (144 to 157 atoms): 128 to 4,690 s each on 16 vCPUs (AMD EPYC, Intel Xeon).", "rev-vdW-DF2 single point on a slab, with a search for lower electronic states, 2 runs (144 atoms): 99 to 707 s each on 16 vCPUs (AMD EPYC, Intel Xeon).", "r²SCAN+rVV10 single point on a slab, with a search for lower electronic states, 2 runs (144 to 157 atoms): 380 to 421 s each on 16 vCPUs (Intel Xeon).", "optB88-vdW single point on a slab, with a search for lower electronic states, 2 runs (144 to 157 atoms): 102 to 134 s each on 16 vCPUs (AMD EPYC, Intel Xeon).", "RPBE single point on a slab, with a search for lower electronic states, 2 runs (144 to 157 atoms): 76 to 102 s each on 16 vCPUs (AMD EPYC).", "a run of the DFT code that needed more memory, 2 runs (157 atoms): 320 to 782 s each on 16 vCPUs (AMD EPYC, Intel Xeon).", "rev-vdW-DF2 single point on a slab, with a search for lower electronic states, 2 runs (157 atoms): 297 to 839 s each on 32 vCPUs (AMD EPYC, Intel Xeon).", "rev-vdW-DF2 force constants of an adsorbate by finite differences in the DFT code, 3 runs (157 atoms): 681 to 1,985 s each on 16 vCPUs (AMD EPYC, Intel Xeon)."]}